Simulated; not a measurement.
{"formula": "RbTeF5", "space_group": "Pnma", "property": "elastic stiffness", "method": {"name": "r²SCAN, from the stresses under strains of about 1% with the atoms relaxed, at 0 K", "program": "dft", "known_error": "In our tests of r²SCAN on semiconductors and insulators without moments, the bulk modulus was typically 6% from the measured one (167 crystals), and the shear modulus 4%, mostly too high (57)."}, "notes": ["The constants are the independent ones, in Voigt's notation, with x along a and y in the plane of a and b.", "The first three moduli are a polycrystal's, as Hill's means of Reuss's and Voigt's bounds, and they give the sound speeds and the Debye temperature. The hydrostatic bulk modulus is a single crystal's, in the limit of zero pressure. The minimum conductivity is Cahill's estimate of what vibrations alone would carry in the same solid fully disordered, at high temperature, and isn't the crystal's.", "An elastically stable crystal can still have unstable vibrations.", "The values leave out spin–orbit coupling.", "The remaining notes are on the crystal's structure and ground state.", "The gap of a halide in r²SCAN is typically 25 to 35% too narrow, by our tests."], "values": {"bulk_modulus_GPa": 16.4, "shear_modulus_GPa": 8.7, "young_modulus_GPa": 22.1, "poisson_ratio": 0.28, "elastically_stable": true, "elastic_constants_GPa": {"C11": 22.2, "C12": 13.4, "C13": 10.4, "C22": 30.5, "C23": 11.5, "C33": 26.2, "C44": 9.1, "C55": 7.7, "C66": 13.6}, "density_g_per_cm3": 4.12, "hydrostatic_bulk_modulus_GPa": 16.2, "bulk_modulus_bounds_GPa": [16.2, 16.6], "shear_modulus_bounds_GPa": [8.3, 9.0], "universal_anisotropy_index": 0.42, "bulk_over_shear_modulus": 1.9, "young_moduli_along_x_y_z_GPa": [15.0, 21.1, 20.1], "linear_compressibilities_along_x_y_z_per_TPa": [27.2, 12.6, 21.8], "longitudinal_sound_speed_km_per_s": 2.61, "transverse_sound_speed_km_per_s": 1.45, "mean_sound_speed_km_per_s": 1.61, "debye_temperature_K": 184, "minimum_lattice_thermal_conductivity_W_per_m_K": 0.45}, "structure": {"cell": {"a": 13.887, "b": 6.28, "c": 11.398}, "sites": [["Rb", "4c", 0.095, 0.25, 0.008], ["Rb", "4c", 0.4023, 0.25, 0.8399], ["Te", "4c", 0.2422, 0.25, 0.5357], ["Te", "4c", 0.4215, 0.25, 0.215], ["F", "4c", 0.0533, 0.25, 0.3295], ["F", "4c", 0.379, 0.25, 0.5128], ["F", "8d", 0.0249, 0.5226, 0.8191], ["F", "8d", 0.0805, 0.535, 0.5882], ["F", "8d", 0.2172, 0.5338, 0.1524], ["F", "8d", 0.2433, 0.5228, 0.9148]], "relaxed_in": "r²SCAN", "starting_structure": "a measured one from the Crystallography Open Database"}, "ground_state": {"method": "r²SCAN", "program": "dft", "energy_above_hull_meV_per_atom": 0, "magnetic_order": "none"}, "run_times": {"this_property": ["r²SCAN relaxation in a fixed cell for the elastic constants, 7 runs (56 atoms, 24 k-points): from 33 s (3 steps) to 1.7 min (6 steps) on 16 vCPUs (Intel Xeon), summing to 8.4 min."]}}